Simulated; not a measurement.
{"material": "an amorphous solid of 25.0% Ag, 25.0% Sb, 50.0% Te by atoms", "nominal_atomic_percent": {"Ag": 25.0, "Sb": 25.0, "Te": 50.0}, "how_its_cells_were_made": "The learned potential PET-MAD-S 1.6 cooled 6 melts of about 100 atoms (starting temperature 1000 to 1200 K) at 7.8 to 9.1 K/ps, under 1 GPa and with its pressure corrected to DFT's, to 45% of their starting temperature, and then to 300 K in a few ps. VASP, in r²SCAN+rVV10 without spin, then relaxed each glass's atoms and volume at 0 K. The melts were cooled under a load, which was chosen to bring six trial glasses near their measured densities. So fast a quench leaves more disorder than a real glass has, and the composition may really crystallise or unmix.", "cell": "Number 1 of 6. One cell's values scatter about the glass's.", "atoms_in_the_cell": {"Ag": 25, "Sb": 25, "Te": 50}, "structure": {"method": "A learned potential's quench, last relaxed in r²SCAN+rVV10 by our DFT code.", "cubic_cell_side_angstrom": 14.537, "positions_angstrom": {"Ag": [[6.46, 5.1, 7.21], [13.8, 0.83, 7.04], [12.65, 12.16, 6.54], [8.9, 3.78, 2.6], [6.77, 9.1, 13.34], [5.53, 1.52, 4.43], [0.61, 12.77, 0.31], [4.95, 0.15, 9.19], [0.4, 4.03, 4.91], [1.18, 9.55, 12.38], [6.7, 2.45, 8.49], [12.39, 12.27, 3.56], [10.66, 6.05, 13.06], [2.23, 5.78, 1.46], [4.38, 10.18, 0.19], [3.78, 1.46, 6.73], [8.19, 4.53, 12.75], [8.0, 6.74, 14.49], [10.32, 4.08, 10.64], [12.29, 0.12, 9.47], [4.85, 4.73, 0.86], [5.22, 7.57, 0.76], [1.65, 0.49, 13.62], [1.22, 8.33, 2.25], [5.88, 11.57, 3.32]], "Sb": [[11.92, 5.65, 1.75], [0.41, 2.9, 9.25], [13.73, 3.3, 13.67], [12.58, 6.68, 7.54], [8.9, 13.73, 8.93], [3.97, 3.4, 11.19], [4.5, 11.6, 9.77], [6.97, 0.43, 0.54], [5.18, 6.93, 9.72], [9.44, 9.95, 1.45], [8.66, 7.23, 9.55], [11.86, 10.31, 10.39], [8.97, 8.34, 6.89], [2.03, 12.87, 4.86], [10.34, 5.95, 5.89], [12.5, 1.39, 2.19], [2.34, 6.41, 9.01], [3.33, 12.68, 14.14], [8.56, 0.3, 3.07], [1.47, 10.53, 8.27], [3.4, 9.42, 4.01], [12.45, 9.55, 0.45], [8.94, 2.09, 5.68], [4.81, 0.28, 12.93], [2.18, 1.27, 2.1]], "Te": [[6.91, 11.21, 0.79], [10.18, 10.77, 4.19], [11.41, 6.65, 10.19], [13.83, 12.16, 9.23], [8.07, 2.41, 11.02], [10.64, 13.78, 1.55], [2.29, 12.09, 11.53], [12.68, 2.46, 10.79], [2.86, 2.91, 4.38], [14.46, 4.04, 1.98], [13.81, 0.05, 4.3], [10.86, 3.55, 14.21], [9.17, 7.21, 2.34], [5.65, 7.82, 7.02], [0.44, 8.4, 9.9], [2.81, 7.68, 6.21], [6.41, 0.2, 6.83], [5.8, 6.1, 13.01], [2.71, 0.86, 10.84], [4.45, 11.45, 5.69], [13.31, 3.65, 7.05], [1.81, 14.18, 7.35], [6.89, 3.94, 4.68], [7.74, 11.27, 8.11], [13.46, 0.44, 13.98], [10.97, 14.27, 6.99], [2.9, 2.96, 14.43], [4.78, 9.23, 11.33], [10.72, 12.88, 11.04], [4.53, 14.28, 2.52], [2.5, 8.17, 14.4], [9.67, 8.63, 13.08], [8.65, 9.9, 10.52], [4.29, 5.39, 3.49], [12.37, 7.67, 3.91], [0.3, 10.66, 5.63], [11.52, 9.5, 7.41], [0.47, 6.88, 4.46], [14.38, 10.85, 2.11], [4.15, 3.77, 8.34], [5.8, 8.07, 3.41], [8.95, 0.49, 12.85], [8.17, 12.57, 4.78], [9.09, 4.1, 7.89], [6.42, 13.14, 11.23], [11.12, 3.26, 4.15], [13.4, 11.18, 12.94], [1.5, 4.91, 11.31], [7.16, 3.22, 0.6], [13.36, 6.93, 14.12]]}}, "density": {"method": "The volume that VASP's r²SCAN+rVV10 gave after the learned potential's quench.", "known_error": "It was about 4% under the measured density in 32 chalcogenide glasses and films.", "g_per_cm3": 6.55}, "thermal_conductivity": {"method": "Calculated by the harmonic theory of Allen and Feldman, in r²SCAN+rVV10 without spin, by our plane-wave PAW DFT code. That relaxed the cell's atoms again at its volume, to 0.003 eV/Å, and found its force constants by perturbation theory, at 420 eV and Γ. They were interpolated to 4×4×4 wavevectors. The long-ranged forces of the Born charges are left out in this cell, where the filled and empty levels at that k-point, which may be a defect's, lie within 0.5 eV, and the levels there are smeared by 0.05 eV. A mode's diffusivity sums its couplings to the others by the heat flux, and we gave that sum's delta function a Gaussian's standard deviation of 0.28 meV, which is four spacings of the lower half of the modes. The modes have Bose–Einstein statistics, and the structure is frozen at every temperature. Anharmonicity, the long free paths of sound waves, any electrons' heat and a film's interfaces are left out.", "known_error": "It usually reads low, and it failed its check on changes. For about 35 chalcogenide glasses and films at room temperature, it gave a median of about 0.75 of the measured value, and 0.6 to 1.15 for eight in ten. Most bulk selenides read about 0.7, as did Ge₂Sb₂Te₅, the best-measured film, while one laboratory's films and two Te-rich glasses mostly read high. It followed the changes among bulk Ge–Ga–Se glasses, but among like tellurides it did worse than assuming none. Other temperatures are unchecked, and many such glasses soften or crystallise below 600 K.", "cautions": ["Some of these results are doubtful; see the notes after them."], "at_300_k_w_per_m_k": 0.169, "along_x_y_and_z_at_300_k_w_per_m_k": [0.168, 0.173, 0.166], "by_temperature_w_per_m_k": {"100 K": 0.158, "150 K": 0.165, "200 K": 0.167, "250 K": 0.168, "300 K": 0.169, "400 K": 0.17, "500 K": 0.17, "600 K": 0.17}, "notes_on_the_results": {"cautions": ["In this cell, some interpolated modes away from Γ are imaginary, and are left out."]}}, "run_times": ["r²SCAN+rVV10 relaxation, perturbation theory and Allen–Feldman sums in our DFT code (100 atoms): 4,380 s on 16 vCPUs (AMD EPYC)."]}